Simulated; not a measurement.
{"formula": "La2MgSb2", "space_group": "P4/mbm", "property": "orbital make-up of the electronic states", "method": {"name": "r²SCAN+rVV10, with Löwdin's projections of the states", "program": "our DFT code", "known_error": "In our tests on 61 crystals, our DFT code and VASP agreed within 0.05 eV on a centre and 1 point on a share nine times in ten, but another choice of orbitals often changes a share by 10 to 60% of itself, and typically moves a centre by 0.1 eV, or by 0.3 for an early metal's d and 0.7 for a metal's p."}, "notes": ["Our DFT code projects the states on free atoms' orbitals, made orthogonal by Löwdin's method, and our own script averages over energy, so counts and shares are approximate.", "A shell's centre is the mean energy of the middle 80% of its filled states, over all its element's atoms, and its marks are the means around their 10% and 90% points. Its count includes its share of the bonds, so a formally empty shell has one too.", "Energies are from the Fermi level, and states are counted down to −12 eV, or −17 for La 5d, Sb 5s and Sb 5p. A shell may have gaps between its marks, so its centre is a mean and needn't be a level. Weight in a distant band can pull a mark far out, and the centre too.", "Densities of states are of both spins, and are converged to about 5%, except beside narrow peaks and in dips. Those at the Fermi level are averaged over about 0.1 eV, so beside a steep edge they take in its tail.", "The rest of the states lies in shells that aren't named, such as most elements' outer s, or in no orbital, as between the atoms. Most metals' empty p shells aren't projected on, so their neighbours' counts and shares take in part of that weight.", "The d shell of La is wide enough to take in part of the neighbours' states, so its weight in the filled states and at the Fermi level can be too high.", "The f shell of La is empty in the free atom, so its count is mixed in from other states, and its weight in the filled states and at the Fermi level depends much on the projection.", "These states are calculated without spin–orbit coupling, which would split Sb 5p."], "structure": {"cell": {"a": 8.304, "c": 4.378}, "sites": [["La", "4g", 0.1523, 0.6523, 0], ["Mg", "2b", 0, 0, 0.5], ["Sb", "4h", 0.344, 0.844, 0.5]], "relaxed_in": "r²SCAN+rVV10", "starting_structure": "a calculated one from the Alexandria database"}, "values": {"filled_shells": {"La 5d": {"electrons_per_atom": 2.3, "centre_eV": -2.33, "lower_mark_eV": null, "upper_mark_eV": -0.6}, "La 4f": {"electrons_per_atom": 0.2, "centre_eV": -1.75, "lower_mark_eV": -4.4, "upper_mark_eV": -0.5}, "Sb 5s": {"electrons_per_atom": 1.5, "centre_eV": -9.35, "lower_mark_eV": -9.8, "upper_mark_eV": -8.2}, "Sb 5p": {"electrons_per_atom": 3.8, "centre_eV": -2.61, "lower_mark_eV": -4.1, "upper_mark_eV": -1.2}}, "states_at_the_fermi_level_per_eV_per_atom": 0.14, "mean_states_per_eV_per_atom_in_ranges_from_the_fermi_level": {"−1.5 to 0 eV": 0.51, "−0.3 to 0 eV": 0.14, "0 to 0.3 eV": 0.23, "0 to 1.5 eV": 0.84}, "shares_at_the_fermi_level_percent": {"La 5d": 55, "Sb 5p": 20, "La 4f": 10, "the rest": 15}, "states_at_the_fermi_level_per_eV_per_atom_of_its_element": {"La 5d": 0.19, "La 4f": 0.034, "Sb 5s": 0.002, "Sb 5p": 0.069}}, "ground_state": {"method": "r²SCAN+rVV10", "program": "our DFT code", "energy_above_hull_meV_per_atom": 110, "magnetic_order": "none"}, "notes_on_the_results": {"notes": ["Part of La 5d lies far down, among the s bands, which pull its lower mark down to −7.0 eV, so that isn't given as a value.", "Within 1.5 eV of the Fermi level the density of states, per eV and atom and averaged over about 0.1 eV, is highest (1.91) at +1.40 eV. Within 1.5 eV of the Fermi level it is lowest (0.11) at −0.05 eV."]}, "run_times": {"this_property": ["Our DFT code, r²SCAN+rVV10 single point with density of states (10 atoms, 200 k-points, 960-point k-mesh for the density of states): 40 s on 16 vCPUs (Intel Xeon)."]}}